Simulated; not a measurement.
{"formula": "TiMn2", "space_group": "P6_3/mmc", "property": "relaxed structure and ground state", "method": {"name": "RPBE", "program": "dft", "in_general": "The crystal is relaxed with density functional theory in a plane-wave PAW code, using RPBE, a GGA functional, with spin. DFT starts from a learned potential's guess (PET-MAD or PET-OMat) where that lies near the starting structure, and from the starting structure too where the guess goes far. A few collinear magnetic orders are tried wherever a moment survives, and the relaxation keeps the starting symmetry unless such an order lowers it. All this is at 0 K, for perfectly ordered crystals, without zero-point energy, spin–orbit coupling, a Hubbard U or long-range dispersion forces."}, "values": {"volume_Å3_per_atom": 12.97, "density_g_per_cm3": 6.73, "formation_energy_eV_per_atom": -0.25, "band_gap_eV": 0.0, "magnetic_order": "ferromagnetic", "net_spin_moment_μB_per_formula_unit": 0.88, "largest_atomic_spin_moment_μB": 0.91}, "structure": {"cell": {"a": 4.769, "c": 7.899}, "sites": [["Ti", "4f", "1/3", "2/3", 0.0633], ["Mn", "2a", 0, 0, 0], ["Mn", "6h", 0.8278, 0.6556, 0.25]], "relaxed_in": "RPBE", "starting_structure": "a measured one from the Crystallography Open Database", "before_relaxation": {"space_group": "P6_3/mmc", "cell": {"a": 4.833, "c": 7.938}, "sites": [["Ti", "4f", "1/3", "2/3", 0.064], ["Mn", "2a", 0, 0, 0], ["Mn", "6h", 0.8279, 0.6558, 0.25]]}}, "measured": ["Measured at an unlisted temperature: a = 4.833 Å and c = 7.938 Å (Portugaliae physica 17, 173, 1986; COD 1523418). The relaxed volume is 3.1% smaller. In the measured cell, the relaxed fractional coordinates put every atom within 0.01 Å of its measured place."], "notes_on_the_results": {"notes": ["Relaxed TiMn₂: space group P6_3/mmc, 12 atoms in the primitive cell, 12.97 Å³ per atom, 6.73 g/cm³", "Neighbours: Ti has 12 Mn (9 at 2.80 and 3 at 2.81 Å) and 4 Ti (3 at 2.93 and 1 at 2.95 Å). Mn1 has 6 Mn at 2.43 Å and 6 Ti at 2.80 Å [icosahedron]. Mn2 has 6 Mn (2 at 2.31, 2 at 2.43 and 2 at 2.46 Å) and 6 Ti (4 at 2.80 and 2 at 2.81 Å) [icosahedron].", "Formation energy: −0.250 eV per atom, from hcp Ti (space group P6_3/mmc) and α-Mn (space group I-43m, taken as ferrimagnetic, unlike the real metal).", "Magnetism: undecided, since the lowest states are too close to rank with confidence. One has opposed spins and no net moment, and the results here are for another, which is ferromagnetic, with a net moment of 0.88 μB per formula unit (μ₀M = 0.263 T). The moments within atomic spheres, whose radii are about 0.4 of each atom's shortest bond and so grow with it, are Ti −0.13, Mn1 0.91, Mn2 0.39 μB.", "This is the lowest state found from 30 collinear starts. On the structure relaxed from parallel spins, rougher runs with fewer k-points give the states these energies in meV per magnetic atom, by the share of Mn1–Mn1 pairs that are opposed: parallel, 0; all at 3.95 Å and 2/3 at 4.77 Å (1.0 μB on only 1/4 of the Mn), +5.3; all at 3.95 Å and none at 4.77 Å (0.5 μB on only 1/4 of the Mn), +12.5; no moments, +13.9. With each relaxed and with the full k-points, the best other state lies 3.0 meV per magnetic atom higher. The atoms that count as magnetic here are 1/4 of the Mn.", "Band gap (RPBE): none, so it is a metal. The density of states at the Fermi level, averaged over about 0.1 eV, is 1.37 per eV per atom. Its spin polarisation is 20%, in favour of the majority spin."]}, "run_times": {"this_calculation": ["The learned potential PET-OMat, first guess at the structure, which DFT may not use (12 atoms): 8 s on 4 vCPUs (Intel Xeon).", "RPBE single point, 11 runs (12 atoms): from 7 s (320 k-points, light settings) to 58 s (245 k-points, spin-polarised, light settings) on 4 vCPUs, summing to 4.6 min.", "RPBE single point, 10 runs (spin-polarised): from 9 s (12 atoms, 756 k-points) to 70 s (24 atoms, 160 k-points, light settings) on 16 vCPUs, summing to 7.0 min.", "RPBE relaxation, 5 runs (spin-polarised): from 14 s (12 atoms, 320 k-points, 8 steps) to 54 s (24 atoms, 378 k-points, 4 steps) on 16 vCPUs, summing to 3.1 min.", "RPBE relaxation (12 atoms, 320 k-points, 5 steps): 10 s on 4 vCPUs (Intel Xeon).", "RPBE single point, 13 runs (12 atoms, spin-polarised, light settings): from 35 s (245 k-points) to 7.1 min (320 k-points) on 4 vCPUs (Intel Xeon), summing to 48 min.", "RPBE single point, 10 runs (spin-polarised, light settings): from 28 s to 11 min (both of those: 12 atoms, 320 k-points) on 16 vCPUs, summing to 35 min.", "RPBE relaxation, with its SCF unconverged (24 atoms, 128 k-points, spin-polarised, 3 steps): 9.8 min on 16 vCPUs (Intel Xeon).", "RPBE relaxation (24 atoms, 128 k-points, spin-polarised, 11 steps): 23 min on 32 vCPUs (AMD EPYC).", "RPBE single point with band energies (12 atoms, 756 k-points, bands at 138 k-points, spin-polarised): 12 s on 16 vCPUs (AMD EPYC).", "Together these used 30 vCPU-hours."]}}